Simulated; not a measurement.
{"formula": "Cs2RhCl6", "space_group": "Fm-3m", "property": "a calculation that gave no result", "of": {"calculation": "a calculation of field gradients", "settings": {"element": "Cl", "spin_orbit": false}}, "method": {"name": "a calculation of field gradients, for the crystal as relaxed in r²SCAN+rVV10", "program": "dft"}, "notes": ["The remaining notes are on the crystal's structure and ground state.", "Without a U, the gap in r²SCAN+rVV10 of a compound with moments on an open d shell can be several times too narrow.", "r²SCAN+rVV10 can choose the wrong magnetic order, or give one to a crystal that really has none."], "caution": "The crystal's structure or ground state is in some doubt; see the notes after the results.", "structure": {"cell": {"a": 10.092}, "sites": [["Cs", "8c", 0.25, 0.25, 0.25], ["Rh", "4a", 0, 0, 0], ["Cl", "24e", 0.231, 0, 0]], "relaxed_in": "r²SCAN+rVV10", "starting_structure": "a calculated one, made by putting other elements into a structure from the Materials Project or the Crystallography Open Database and relaxing it with the learned potential PET-OMat"}, "ground_state": {"method": "r²SCAN+rVV10", "program": "dft", "energy_above_hull_meV_per_atom": 0, "magnetic_order": "ferromagnetic"}, "notes_on_the_results": {"notes": ["The electrons settled in another state when they were calculated again.", "The remaining notes are on the crystal's structure and ground state.", "A distortion to a lower symmetry strains the crystal by up to 0.5%, which is averaged out in the structure that is given.", "The ground state leaves out spin–orbit coupling, which is strong on Rh, and can change or remove the moments, and with them the order and any gap."]}, "run_times": {"this_calculation": ["r²SCAN+rVV10 single point with electric field gradients (9 atoms, 196 k-points, spin-polarised): 18 s on 16 vCPUs (AMD EPYC)."]}}